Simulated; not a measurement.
{"formula": "Y2RuGa6", "space_group": "P-3m1", "property": "electric field gradients and quadrupole couplings", "method": {"name": "r²SCAN", "program": "dft", "known_error": "In our tests on 74 crystals, 83 quadrupole couplings of various elements lay typically 10% from the measured ones, and within 25% four times in five, though small ones can be far off."}, "notes": ["The gradients are for atoms at rest. Vzz is the tensor's principal value of largest size. A coupling is the size of eQVzz/h, for the isotope's tabulated quadrupole moment Q (Stone, IAEA, INDC(NDS)-0833, 2021)."], "caution": "Some of these results are doubtful; see the notes after them.", "values": {"sites": {"Y": {"Vzz_1e21_V_per_m2": 4.82, "asymmetry": 0.0}, "Ru": {"Vzz_1e21_V_per_m2": -5.96, "asymmetry": 0.0, "isotope": "101Ru", "quadrupole_coupling_size_MHz": 66.2, "highest_NQR_line_MHz": 19.9}, "Ga": {"Vzz_1e21_V_per_m2": -6.05, "asymmetry": 0.38, "Vzz_axis": "at 29° to its shortest bond (to Ru)", "isotope": "69Ga", "quadrupole_coupling_size_MHz": 25.0, "highest_NQR_line_MHz": 12.8}}}, "structure": {"cell": {"a": 5.75, "c": 5.713}, "sites": [["Y", "2d", "1/3", "2/3", 0.1526], ["Ru", "1a", 0, 0, 0], ["Ga", "6i", 0.1745, 0.8255, 0.6777]], "relaxed_in": "r²SCAN", "starting_structure": "a calculated one from the Alexandria database"}, "ground_state": {"method": "r²SCAN", "program": "dft", "energy_above_hull_meV_per_atom": 107, "magnetic_order": "none"}, "notes_on_the_results": {"notes": ["By Löwdin's projections, Ga's p orbital along the axis of Vzz holds 0.81 electrons, and the two across it 0.68 each on average. These counts move charge from anions to cations, so they compare only between sites with like neighbours, and to about 0.03 electron. In our tests an imbalance of under 0.2 electron followed the gradient poorly.", "At Y and Ru, a coarser mesh of k-points may change the gradient by up to a quarter, or by 0.04 × 10²¹ V/m² where it is small."]}, "run_times": {"this_property": ["r²SCAN single point with electric field gradients, 2 runs (9 atoms): 11 s (11×11×11 k-mesh) and 30 s (2,940 k-points) on 16 vCPUs (AMD EPYC).", "r²SCAN single point (9 atoms, 675 k-points): 24 s on 4 vCPUs (AMD EPYC).", "Together these used 13 vCPU-minutes."]}}